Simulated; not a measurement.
{"fragment": "ScI", "formula": "ScI", "face": "Al₃Sc(111)", "about": "Part of a network of reactions for the thermal atomic layer deposition of Al3Sc on itself. The slab was cut from the crystal at rev-vdW-DF2's lattice (a = 4.094 Å), and is 7.3 Å thick, with its lowest 50% of atoms held and Al and Sc outermost. In rev-vdW-DF2 it had the lowest surface energy of 9 endings of 5 low-index faces that aren't polar, each in its smallest cell, at chemical potentials midway between those of the film's equilibria with its two neighbouring solids. In rev-vdW-DF2's tests of this slab with Cl, CO and an adatom, a finer k-mesh than the energies' moved an energy of adsorption by up to 0.03 eV (2.3%), a wider cell (where the site was the same) by 0.04 eV (2.8%), and more held layers by 0.11 eV (7.6%), where the percentages are of those energies' mean size.", "method": "Plane-wave PAW DFT. rev-vdW-DF2 made the structures and vibrations, from starts that learned potentials proposed, and r²SCAN+rVV10, optB88-vdW and RPBE are single points on those structures. optB88-vdW is close kin to rev-vdW-DF2, so their agreement shows little, and RPBE has no dispersion, so it binds large fragments too weakly. A star marks what is adsorbed. Each fragment is alone in its cell on a clean face, where a film that grows is crowded and rough. Energies are electronic, with no zero-point energy unless they say so. The slab is Al48Sc16, with its lowest 32 atoms held, in a cell of 1.16 nm² by 25 Å, with a dipole correction. Its k-mesh is 2×2 shifted for structures and 3×3 shifted for energies, which are extrapolated from a Gaussian smearing of 0.2 eV. Each energy had a search for lower electronic states. rev-vdW-DF2's also tested for a magnet, and the other methods have spin only where it found one. Free molecules and solids were relaxed in rev-vdW-DF2 too, in cells and meshes of their own, and each method has one cutoff for them and the slab. Atoms count as bonded within 1.22 times the sum of their covalent radii plus 0.1 Å, and hollows of different stacking aren't told apart. Wavenumbers are with the slab held still, so by the reduced mass the stretch of a bond to one of its atoms is too low, by up to about half where that atom is much the lighter.", "search": "The learned potential PET-MAD relaxed 40 starts, which were made by docking it at random sites. It then tried 16 changes to the lowest. Another learned potential relaxed 48 more starts. DFT relaxed 5 of the proposed structures.", "known_errors": ["Against 9 binding energies of H, O and small molecules on Ru, Rh and Ir, derived from measurements, the mean absolute error was 0.33 eV (29% of the mean size) in rev-vdW-DF2, 0.49 (43%) in r²SCAN+rVV10, 0.33 (29%) in optB88-vdW and 0.29 (25%) in RPBE. In rev-vdW-DF2, all of them were too strong. RPBE's error is mostly that of NH₃ and two alkanes, which it binds too weakly or not at all. In rev-vdW-DF2, 7 differences between them of over 0.2 eV (0.61 on average) were 25% off, and 100% had the right sign. So rev-vdW-DF2 missed our pass mark (0.2 eV and 25%, with differences under 50% off and 85% right in sign). Trends between faces are barely tested. No measured case had a halogen, a precursor or a large ligand, or was on Mo or a compound.", "In all 26 whole reactions that were checked against tabulated enthalpies (of metal halides, carbonyls and RuO₄), all four methods put the way from the gaseous precursor to the film too far uphill, by a mean 1.6 to 1.9 eV a molecule (47% to 57% of the mean size). Their spread doesn't show this error, and how it's shared among the steps is unknown.", "A random 75 early fragments were searched again, about three times as hard and from another seed. In rev-vdW-DF2 that found a state over 0.1 eV lower (3% of a mean formation energy) in 6 of them, by at most 0.8 eV. The larger ones among them had had about 50 to 65 starts on PET-MAD, where later ones have 112."], "formation_energy_eV": {"reaction": "Sc(solid) + HI(g) → ScI* + 0.5 H2(g)", "rev-vdW-DF2": -2.33, "r²SCAN+rVV10": -2.54, "optB88-vdW": -2.4, "RPBE": -1.99, "range": "0.55 eV, 24% of their mean size (0.21 eV without RPBE)", "signs": "agree"}, "in_rev-vdW-DF2": {"bonded": "Sc to 3 Al and 1 Sc; I to 1 Sc", "bonds_to_the_slab_Å": {"Sc1–Al(s)": [2.73, 2.73, 2.86], "Sc1–Sc(s)": [3.57], "I2–Sc(s)": [3.07]}, "own_bonds_Å": {"Sc1–I2": 2.78}, "bader_charge_e": 0.5, "bader_charges_e": {"Sc1": 1.16, "I2": -0.66}, "work_function_eV": {"clean": 4.43, "with_it": 4.08}, "d_band_centre_of_the_bonded_atoms_when_clean_eV": 1.95, "largest_move_of_a_slab_atom_Å": 0.23, "wavenumbers_cm-1": "25 48 67 125 190 232", "poses_and_their_eV_above_it_on_the_structures_mesh": [["Sc to 3 Al and 1 Sc; I to 1 Sc", 0.0], ["Sc to 3 Al and 1 Sc; I to 1 Sc", 0.03], ["Sc to 3 Al", 0.25]], "structure_Å": "Sc1 0.00 0.00 1.92; I2 2.20 -1.27 3.04; Sc(s) 2.61 -1.50 0.00; Al(s) -0.27 -1.71 -0.19; Al(s) -1.78 1.03 -0.07; Al(s) 1.35 1.09 -0.19"}, "run_times": ["a search for a fragment's poses with the learned potential PET-MAD (66 atoms): 146 s on 16 vCPUs (AMD EPYC).", "relaxations with a learned potential, and not DFT (66 atoms): 4 s on one shared H100.", "rev-vdW-DF2 relaxation of a slab, 6 runs (64 to 66 atoms): 17 to 161 s each on 16 vCPUs (AMD EPYC).", "rev-vdW-DF2 single point on a slab, with a search for lower electronic states, 3 runs (64 to 66 atoms): 14 to 178 s each on 16 vCPUs (AMD EPYC).", "r²SCAN+rVV10 single point on a slab, with a search for lower electronic states, 2 runs (64 to 66 atoms): 59 to 97 s each on 16 vCPUs (AMD EPYC).", "optB88-vdW single point on a slab, with a search for lower electronic states, 2 runs (64 to 66 atoms): 23 to 31 s each on 16 vCPUs (AMD EPYC).", "RPBE single point on a slab, with a search for lower electronic states, 2 runs (64 to 66 atoms): 12 to 23 s each on 16 vCPUs (AMD EPYC).", "rev-vdW-DF2 force constants of an adsorbate by finite differences in the DFT code (66 atoms): 136 s on 16 vCPUs (AMD EPYC)."]}